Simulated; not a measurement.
{"formula": "Ag2RhIn", "space_group": "P4/mmm", "property": "orbital make-up of the electronic states", "method": {"name": "r²SCAN, with Löwdin's projections of the states", "program": "our DFT code", "known_error": "In our tests on 61 crystals, our DFT code and VASP agreed within 0.05 eV on a centre and 1 point on a share nine times in ten, but another choice of orbitals often changes a share by 10 to 60% of itself, and typically moves a centre by 0.1 eV, or by 0.3 for an early metal's d and 0.7 for a metal's p."}, "notes": ["Our DFT code projects the states on free atoms' orbitals, made orthogonal by Löwdin's method, and our own script averages over energy, so counts and shares are approximate.", "A shell's centre is the mean energy of the middle 80% of its filled states, over all its element's atoms, and its marks are the means around their 10% and 90% points. Its count includes its share of the bonds, so a formally empty shell has one too.", "Energies are from the Fermi level, and states are counted down to −12 eV, or −17 for In 5s and In 5p. A shell may have gaps between its marks, so its centre is a mean and needn't be a level. Weight in a distant band can pull a mark far out, and the centre too.", "Densities of states are of both spins, and are converged to about 5%, except beside narrow peaks and in dips. Those at the Fermi level are averaged over about 0.1 eV, so beside a steep edge they take in its tail.", "The rest of the states lies in shells that aren't named, such as most elements' outer s, or in no orbital, as between the atoms. Most metals' empty p shells aren't projected on, so their neighbours' counts and shares take in part of that weight.", "These states are calculated without spin–orbit coupling, which would split In 5p."], "values": {"filled_shells": {"Ag 4d": {"electrons_per_atom": 9.8, "centre_eV": -5.04, "lower_mark_eV": -6.2, "upper_mark_eV": -3.4}, "Rh 4d": {"electrons_per_atom": 8.6, "centre_eV": -1.84, "lower_mark_eV": -4.1, "upper_mark_eV": -0.8}, "In 5s": {"electrons_per_atom": 1.3, "centre_eV": -6.22, "lower_mark_eV": -8.3, "upper_mark_eV": -1.9}, "In 5p": {"electrons_per_atom": 2.2, "centre_eV": -3.76, "lower_mark_eV": -6.4, "upper_mark_eV": -1.1}}, "states_at_the_fermi_level_per_eV_per_atom": 0.22, "mean_states_per_eV_per_atom_in_ranges_from_the_fermi_level": {"−1.5 to 0 eV": 0.66, "−0.3 to 0 eV": 0.22, "0 to 0.3 eV": 0.22, "0 to 1.5 eV": 0.34}, "shares_at_the_fermi_level_percent": {"Rh 4d": 39, "In 5p": 27, "In 5s": 6, "Ag 4d": 5, "the rest": 22}, "states_at_the_fermi_level_per_eV_per_atom_of_its_element": {"Ag 4d": 0.024, "Rh 4d": 0.35, "In 5s": 0.057, "In 5p": 0.24}}, "structure": {"cell": {"a": 3.929, "c": 4.38}, "sites": [["Ag", "2e", 0, 0.5, 0.5], ["Rh", "1a", 0, 0, 0], ["In", "1c", 0.5, 0.5, 0]], "relaxed_in": "r²SCAN", "starting_structure": "a calculated one from the Alexandria database"}, "ground_state": {"method": "r²SCAN", "program": "our DFT code", "energy_above_hull_meV_per_atom": 108, "magnetic_order": "none"}, "notes_on_the_results": {"notes": ["Within 1.5 eV of the Fermi level the density of states, per eV and atom and averaged over about 0.1 eV, is highest (1.29) at −1.45 eV. It stays above half of that from −2.53 to −0.68 eV, which reaches beyond those 1.5 eV. Within 1.5 eV of the Fermi level it is lowest (0.21) at +0.05 eV."]}, "run_times": {"this_property": ["Our DFT code, r²SCAN single point with density of states (4 atoms, 648 k-points, 4,335-point k-mesh for the density of states): 30 s on 4 vCPUs (Intel Xeon)."]}}